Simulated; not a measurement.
{"formula": "Ba2HoTaO6", "space_group": "I4/m", "property": "lattice thermal conductivity", "of": {"temperature_K": 300}, "method": {"name": "the phonons' Boltzmann equation with three-phonon, four-phonon and isotope scattering, and wave-like tunnelling between branches, on forces from r²SCAN", "program": "Our DFT code, phono3py 4.13 and FourPhonon 1.3, with our own scripts for the force constants", "known_error": "In our test of r²SCAN near 300 K on 7 crystals with such strongly damped phonons, it was typically a factor of 1.4 from the measured value, and mostly too low."}, "notes": ["The crystal is taken as perfectly ordered, and any mixing of its elements on one kind of site, as in a solid solution, would usually lower the conductivity, and greatly if their masses differ widely.", "The conductivity is a mean over directions, for the perfect lattice as it is at 0 K, whether or not that survives to this temperature.", "The force constants were fitted to the forces in 128 randomly displaced supercells, with Born charges found by perturbation theory in our DFT code with r²SCAN.", "The strongest bonds set the cubic forces' share, which says little of a loosely held atom.", "The carriers' medians are weighted by the heat that each mode carries, and that of the free path needn't be the product of the other two. These medians follow whichever modes still carry the heat, so more scattering can raise them.", "Branches are counted from the lowest at each wavevector.", "The phonons' mesh has 810 wavevectors, and a listed mode's share of the heat is that of all its equivalent wavevectors together. The modes nearest Γ also stand for the longer waves that the mesh misses, so their shares, and those of the lowest frequencies, depend on the mesh. The four-phonon rates are sampled at random, so the lifetime and share of a mode that is scattered mostly that way can be far off.", "Tunnelling between branches is in the conductivity, and is left out of the shares of the heat and of the medians.", "The grains' walls are taken to scatter every phonon. The values by axis within one grain have the bulk crystal's tunnelling.", "The 4f levels of Ho, which scatter phonons and hold heat in a real crystal, are left out.", "An element's sites are numbered in the order in which the structure lists them.", "Wavevectors q are in the reciprocal axes of the conventional cell.", "Our tests of these vibrations against measurement had no crystal with a partly filled 4f shell in the core.", "The values leave out spin–orbit coupling.", "The remaining notes are on the crystal's structure and ground state.", "Ho is calculated as trivalent, with its 4f electrons held in the core, so their moment and levels are left out. Its PAW file is pslibrary's, regenerated with an added f projector that was set by agreement with VASP.", "The gap in r²SCAN is usually too narrow, but the 4f levels that are left out, above all Pr's and Tb's, can really lie inside a wide gap, and make the real one narrower still.", "With spin–orbit coupling a gap in r²SCAN is usually too narrow, so it needn't be nearer the real one than the gap without.", "The ground state's values with spin–orbit coupling are our DFT code's without it, plus the changes that VASP finds in r²SCAN, since our DFT code can't add it with our PAW files that hold 4f electrons in the core."], "caution": "Some of these results are doubtful; see the notes after them.", "values": {"conductivity_W_per_m_K": 2.4, "conductivity_by_axis_W_per_m_K": {"a": 2.3, "b": 2.3, "c": 2.4}, "isotopically_pure_conductivity_W_per_m_K": 2.4, "conductivity_in_100_nm_grains_W_per_m_K": 2.3, "conductivity_by_axis_within_one_100_nm_grain_W_per_m_K": {"a": 2.2, "b": 2.2, "c": 2.3}, "frequency_below_which_heat_is_carried_in_100_nm_grains_cm-1": {"50%": 119, "90%": 337}, "percent_of_heat_by_the_lowest_three_branches_in_100_nm_grains": 24, "lattice_thermal_diffusivity_mm2_per_s": 1.0, "isochoric_heat_capacity_MJ_per_m3_K": 2.31, "heat_carriers": {"median_free_path_nm": 2.3, "median_speed_km_per_s": 2.2, "median_lifetime_ps": 1.1, "percent_of_heat_capacity_that_carries_half_the_heat": 9.8}, "frequency_below_which_heat_is_carried_cm-1": {"50%": 116, "90%": 334}, "percent_of_heat_by_frequency_cm-1": {"0 to 50": 14, "50 to 100": 22, "100 to 150": 33, "150 to 200": 8, "200 to 250": 5, "250 to 300": 6, "300 to 350": 4, "350 to 400": 3, "over 400": 5}, "percent_of_heat_by_branch": {"1": 9, "2": 13, "3": 3, "4": 7, "5": 2, "6": 2, "7 to 30": 65}, "modes_that_carry_the_most_heat": [{"branch": 4, "at": "q = (1/9, 0, 0)", "equivalent_wavevectors": 4, "frequency_cm-1": 35, "speed_km_per_s": 5.5, "lifetime_ps": 5.6, "percent_of_heat": 2.0}, {"branch": 2, "at": "q = (1/9, 0, 0)", "equivalent_wavevectors": 4, "frequency_cm-1": 23, "speed_km_per_s": 3.5, "lifetime_ps": 10, "percent_of_heat": 1.5}, {"branch": 1, "at": "q = (1/9, 0, 1/5)", "equivalent_wavevectors": 8, "frequency_cm-1": 31, "speed_km_per_s": 3.0, "lifetime_ps": 5.2, "percent_of_heat": 1.2}, {"branch": 4, "at": "q = (1/9, 1/9, 0)", "equivalent_wavevectors": 4, "frequency_cm-1": 51, "speed_km_per_s": 5.5, "lifetime_ps": 3.0, "percent_of_heat": 1.0}, {"branch": 2, "at": "q = (1/9, 1/9, 0)", "equivalent_wavevectors": 4, "frequency_cm-1": 26, "speed_km_per_s": 2.8, "lifetime_ps": 11, "percent_of_heat": 1.0}, {"branch": 3, "at": "q = (0, 0, 1/5)", "equivalent_wavevectors": 2, "frequency_cm-1": 46, "speed_km_per_s": 5.4, "lifetime_ps": 2.8, "percent_of_heat": 0.7}, {"branch": 4, "at": "q = (2/9, 0, 0)", "equivalent_wavevectors": 4, "frequency_cm-1": 67, "speed_km_per_s": 4.9, "lifetime_ps": 2.8, "percent_of_heat": 0.7}, {"branch": 1, "at": "q = (1/9, 1/9, 1/5)", "equivalent_wavevectors": 8, "frequency_cm-1": 35, "speed_km_per_s": 2.7, "lifetime_ps": 3.9, "percent_of_heat": 0.6}], "heat_capacity_weighted_anharmonic_linewidth_percent_of_frequency": 4.7, "cubic_forces_at_classical_thermal_displacements_percent_of_harmonic": 13, "four_phonon_percent_of_heat_carrying_phonons_scattering": 24, "tunnelling_percent_of_conductivity": 19}, "structure": {"cell": {"a": 5.954, "c": 8.454}, "sites": [["Ba", "4d", 0, 0.5, 0.25], ["Ho", "2a", 0, 0, 0], ["Ta", "2b", 0, 0, 0.5], ["O", "4e", 0, 0, 0.2638], ["O", "8h", 0.2423, 0.2856, 0]], "relaxed_in": "r²SCAN", "starting_structure": "a calculated one from the Materials Project"}, "ground_state": {"method": "r²SCAN", "program": "our DFT code", "energy_above_hull_meV_per_atom": 0, "magnetic_order_without_4f_moments": "none"}, "notes_on_the_results": {"notes": ["The conductivity would be 33% higher without four-phonon scattering, and 4% lower in the relaxation-time approximation.", "Our own correction for the longest sound waves, which phono3py's mesh samples poorly, gives 4% of the conductivity.", "Tunnelling isn't calculated again for the mean values without four-phonon scattering, with one isotope of each element and in grains, but is held at 0.44 W/(m K).", "By the fitted force constants, the lowest optical mode at Γ is 16 cm⁻¹, with 99% of its kinetic energy on O (51% on O1 and 48% on O2); and the lowest mode of the waves that double the cell, at q = (1/2, 1/2, 0), is 64 cm⁻¹, with 59% of its kinetic energy on O (30% on O2 and 30% on O1) and 41% on Ba. Under 40 cm⁻¹ the fit can be off by tens of cm⁻¹, and can hide a weak instability.", "At 300 K its phonons are strongly damped. Heat then also shifts their frequencies, which is left out, and can change the value by a third or more.", "A separate calculation of its harmonic spectrum, by frozen waves, found no imaginary mode at its own wavevectors.", "The remaining notes are on the crystal's structure and ground state.", "The ground state's band edges weren't searched for again with spin–orbit coupling, so its gap with that may be too wide."]}, "run_times": {"this_property": ["Drawing of randomly displaced supercells: 2 s on 4 vCPUs (AMD EPYC).", "Our DFT code, r²SCAN single point, 116 runs: from 9 s (30 atoms, 4 k-points) to 31 s (40 atoms, 2×2×2 k-mesh) on 4 vCPUs (AMD EPYC), summing to 34 min.", "Our DFT code, r²SCAN single point, 16 runs (50 atoms): from 11 s (9 k-points) to 18 s (2×2×2 k-mesh) on 16 vCPUs (AMD EPYC), summing to 3.4 min.", "Our DFT code, r²SCAN DFPT permittivity and Born charges with their ground state (10 atoms, 4×4×4 k-mesh, 4×4×4 k-mesh for the field's response in a reduced basis, 288-point k-mesh for the sum of the electric susceptibility): 79 s on 16 vCPUs (AMD EPYC).", "phono3py and FourPhonon, phonon Boltzmann transport with three-phonon scattering and randomly sampled four-phonon processes, after a fit of force constants to given forces (10 atoms, 810 three-phonon q-points): 2.5 min on 16 vCPUs (AMD EPYC).", "Together these used 4.2 vCPU-hours."]}}